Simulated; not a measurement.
{"formula": "Sc4CoZn", "space_group": "C2/c", "property": "altermagnetism and spin splitting", "method": {"name": "r²SCAN", "program": "dft", "known_error": "Its classing of a given order agreed with a second analysis for all 137 antiferromagnets in our tests, so it is as sure as the calculated order and structure."}, "notes": ["In the calculated order, spins are opposed in half of the Co–Co pairs at 2.78 Å. The real crystal's pattern can be another.", "The remaining notes are on the crystal's structure and ground state.", "r²SCAN puts the magnetic metals Cr, Fe and Co too low in energy beside many of their compounds, so one that has been made can seem unstable, most of all where that element is among its competing phases."], "caution": "The crystal's structure or ground state is in some doubt; see the notes after the results.", "structure": {"cell": {"a": 7.935, "b": 11.408, "c": 5.563, "beta": 105.07}, "sites": [["Sc", "8f", 0.1061, 0.1668, 0.0406], ["Sc", "8f", 0.2089, 0.4191, 0.4012], ["Co", "4e", 0, 0.0022, 0.25], ["Zn", "4e", 0, 0.6302, 0.25]], "relaxed_in": "r²SCAN", "starting_structure": "a guess, made by putting other elements into a known structure and scaling its cell"}, "values": {"is_altermagnet": false, "largest_spin_moment_within_a_sphere_μB": 0.18}, "ground_state": {"method": "r²SCAN", "program": "dft", "energy_above_hull_meV_per_atom": 59, "magnetic_order": "antiferromagnetic"}, "notes_on_the_results": {"notes": ["It isn't an altermagnet, since a translation takes one spin's atoms to the other's, which makes the two spins' bands the same at every k-point. None of the orders that were searched is one.", "The remaining notes are on the crystal's structure and ground state.", "Another structure of this formula, one from Alexandria in space group F-43m, lies 30 meV per atom below the crystal.", "DFT often gives a metal weak moments that the real one lacks, so this one's may not be real."]}}